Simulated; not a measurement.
{"formula": "Cu2ZnO4", "space_group": "I4_1/a", "property": "effective masses", "method": {"name": "r²SCAN without spin–orbit coupling or phonons, as the bare bands' conductivity masses, averaged over each edge's carriers at 300 K", "program": "The DFT code and BoltzTraP2 26.3.1"}, "notes": ["A carrier's mass is the harmonic mean over directions.", "The distance to the next band is the least at one k-point, among the states within 0.1 eV of the edge.", "Coordinates of k are in the reciprocal axes of the conventional cell.", "The remaining notes are on the crystal's structure and ground state.", "The gap of an oxide of Zn, Cd, In or tetravalent Sn in r²SCAN is often half the real one."], "caution": "Some of these results are doubtful; see the notes after them.", "values": {"electron_mass_mₑ": 5.1, "electron_masses_by_direction_mₑ": {"in the ab plane": 5.0, "along c": 5.4}, "electron_density_of_states_mass_mₑ": 9.0, "effective_density_of_conduction_states_at_300_K_per_cm3": 6.7e+20, "conduction_bottom_at": "near k = (0, 0, 0.25)", "distance_to_the_next_conduction_band_eV": 0.42, "hole_mass_mₑ": 7.1, "hole_masses_by_direction_mₑ": {"in the ab plane": 5.1, "along c": 28}, "hole_density_of_states_mass_mₑ": 23, "effective_density_of_valence_states_at_300_K_per_cm3": 2.8e+21, "valence_top_at": "near k = (0.24, 0.31, 1)", "distance_to_the_next_valence_band_eV": 0.02}, "structure": {"origin_choice": 2, "cell": {"a": 5.338, "c": 9.486}, "sites": [["Cu", "8c", 0, 0, 0], ["Zn", "4b", 0, 0.25, 0.625], ["O", "16f", 0.1661, 0.0462, 0.8327]], "relaxed_in": "r²SCAN", "starting_structure": "a calculated one from the Materials Project"}, "ground_state": {"method": "r²SCAN", "program": "dft", "energy_above_hull_meV_per_atom": 71, "magnetic_order": "none"}, "notes_on_the_results": {"notes": ["HSE06 puts the conduction bottom at Γ, so the electrons' masses may differ from these.", "HSE06 puts the valence top near k = (0.2, 0, 0.2), so the holes' masses may differ from these.", "The gap of these bands, 0.90 eV, is well under HSE06's with spin–orbit coupling, 2.02, but HSE06 can overstate the gaps of such compounds, so either may be the nearer.", "The remaining notes are on the crystal's structure and ground state.", "The crystal lies 71 meV per atom above another structure of this formula, one from the Materials Project in space group Fd-3m."], "on_the_method": {"known_error": "We have no test on bands as narrow as its electrons' and holes', whose masses depend strongly on the functional, and whose real carriers often hop as small polarons."}}, "run_times": {"this_property": ["r²SCAN single point with band energies, 3 runs (14 atoms, 6×6×6 k-mesh): from 11 s (bands at 2 k-points) to 16 s (bands at 67 k-points) on 4 vCPUs, summing to 40 s.", "r²SCAN single point with band energies, 4 runs (14 atoms, 6×6×6 k-mesh): from 11 s (bands at 265 k-points) to 17 s (bands at 320 k-points) on 16 vCPUs (AMD EPYC), summing to 54 s.", "BoltzTraP2, band interpolation and Boltzmann transport (14 atoms, 6 bands, 605 irreducible k-points): 27 s on 4 vCPUs (AMD EPYC).", "Together these used 19 vCPU-minutes."]}}